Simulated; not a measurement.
{"formula": "ScNi2Al3", "space_group": "P6/mmm", "property": "relaxed structure and formation energy", "method": {"name": "r²SCAN", "program": "dft", "known_error": "On alloys and other crystals with few anions or none in our tests, it missed measured formation enthalpies by 0.05 eV per atom and volumes by 1.5% on average. Its competing phases and elements may have used any of our builds. Put on one zero, their energies agreed within 0.13 meV per atom in nine of ten, but about one magnetic run in fifty ended in another state."}, "notes": ["A learned potential took the relaxation's first steps, and DFT finished it. No distortion of lower symmetry was looked for, except any that an order of spins or orbitals brings, so the crystal may be unstable against one.", "The hull is built from a list of measured and predicted phases of these elements, in the same method. Most of those were relaxed by a learned potential and then loosely by DFT, which in a few left the potential's cell as it was.", "In our tests the cohesive energies of 22 transition metals missed by 0.4 eV per atom on average, and a compound carries its elements' errors in proportion.", "The states at the Fermi level are averaged over about 0.1 eV.", "A label such as Sc1 counts that element's sites, in the structure's order.", "The formation energy is relative to hcp Sc (ferromagnetic in r²SCAN, unlike the real metal; the moments lower that metal by about 40 meV per Sc atom), ferromagnetic fcc Ni and fcc Al.", "Our list of phases has no other structure of this formula, so none was compared."], "values": {"formation_energy_eV_per_atom": -0.652, "energy_above_hull_meV_per_atom": 31, "cohesive_energy_eV_per_atom": 4.67, "band_gap_eV": 0.0, "states_at_fermi_level_per_eV_per_atom": 0.4, "unenhanced_sommerfeld_coefficient_mJ_per_K2_per_mol_of_atoms": 0.95, "density_g_per_cm3": 4.56, "volume_Å3_per_atom": 14.77, "magnetic_order": "none", "dimensions_of_bonding": 3, "is_polar": false, "nearest_neighbours_Å": {"Ni–Al": 2.43, "Sc–Ni": 2.7, "Sc–Al": 3.06}, "neighbours": {"Sc1": "6 Ni at 2.70 Å and 12 Al at 3.31 Å", "Sc2": "12 Al (6 at 3.06 and 6 at 3.23 Å) and 6 Ni at 3.09 Å", "Ni": "6 Al (2 at 2.43 and 4 at 2.44 Å), 2 Ni at 2.70 Å and 3 Sc (1 at 2.70 and 2 at 3.09 Å)", "Al1": "4 Ni at 2.43 Å, 4 Al at 2.66 Å and 4 Sc at 3.23 Å", "Al2": "4 Ni at 2.44 Å, 4 Al (2 at 2.62 and 2 at 2.66 Å) and 4 Sc (2 at 3.06 and 2 at 3.31 Å)"}, "lowest_mixture_of_other_formulas": [{"formula": "ScNiAl2", "space_group": "Cmcm", "share_of_atoms": 0.667, "formation_energy_eV_per_atom": -0.686, "structure_is_from": "the Materials Project"}, {"formula": "NiAl", "space_group": "Pm-3m", "share_of_atoms": 0.333, "formation_energy_eV_per_atom": -0.676, "structure_is_from": "the Materials Project"}], "energy_above_that_mixture_meV_per_atom": 31}, "structure": {"cell": {"a": 8.73, "c": 4.028}, "sites": [["Sc", "1a", 0, 0, 0], ["Sc", "2d", "1/3", "2/3", 0.5], ["Ni", "6l", 0.1786, 0.3572, 0], ["Al", "3f", 0.5, 0, 0], ["Al", "6k", 0.3005, 0, 0.5]], "relaxed_in": "r²SCAN", "before_relaxation": {"source": "a guess, made by putting other elements into another crystal's structure, and relaxing or resizing it with learned potentials", "space_group": "P6/mmm", "cell": {"a": 8.755, "c": 4.01}, "sites": [["Sc", "1a", 0, 0, 0], ["Sc", "2d", "1/3", "2/3", 0.5], ["Ni", "6l", 0.1789, 0.3578, 0], ["Al", "3f", 0.5, 0, 0], ["Al", "6k", 0.2987, 0, 0.5]]}}, "notes_on_the_results": {"notes": ["The relaxed crystal is itself among the listed phases, one built by analogy with a form of LuNi₂Al₃.", "No lower state came from starting with parallel or opposed spins."]}, "run_times": {"relaxation_and_ground_state": ["The learned potential PET-OMat, first guess at the structure, which DFT may not use (18 atoms): 9 s on 4 vCPUs (Intel Xeon).", "r²SCAN single point, 9 runs (18 atoms): from 11 s (144 k-points, light settings) to 58 s (144 k-points, spin-polarised, light settings) on 4 vCPUs, summing to 3.5 min.", "r²SCAN single point, 3 runs (36 atoms, spin-polarised, light settings): from 15 s (80 k-points) to 27 s (72 k-points) on 16 vCPUs (AMD EPYC), summing to 59 s.", "r²SCAN relaxation, 2 runs (18 atoms): 12 s (225 k-points, 5 steps) and 12 s (432 k-points, 4 steps) on 16 vCPUs (AMD EPYC).", "r²SCAN single point with band energies (18 atoms, 250 k-points, bands at 98 k-points): 13 s on 16 vCPUs (AMD EPYC).", "Together these used 40 vCPU-minutes."]}}